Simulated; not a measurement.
{"formula": "AgAu3In", "space_group": "P2_1/m", "property": "Bader charges", "method": {"name": "r²SCAN, with Bader's analysis of the density", "program": "our DFT code", "known_error": "In our tests on over 100 crystals, our DFT code's and VASP's mean charges of an element differed by 0.01 e in the median, and by about 0.3 e at most, in perchlorates, where our DFT code's match a calculation with all the electrons."}, "notes": ["Sites are numbered by element in the order of the structure's list, and are given only where an element's atoms differ by 0.05 e or more.", "A Bader charge is not an oxidation state: in a salt it's usually smaller, and in an alloy it also counts how the atoms share the space.", "Our own script averages the atoms' charges, and gives any maximum of the density on a bond between two like atoms of a non-metal or metalloid to those atoms.", "Electrons between the atoms, as in an electride, count as an atom's unless the density has a maximum there.", "The values leave out spin–orbit coupling."], "structure": {"cell": {"a": 5.138, "b": 4.882, "c": 7.725, "beta": 109.64}, "sites": [["Ag", "2e", 0.2415, 0.25, 0.1835], ["Au", "2e", 0.0554, 0.25, 0.7882], ["Au", "2e", 0.4516, 0.25, 0.5897], ["Au", "2e", 0.6563, 0.25, 0.9897], ["In", "2e", 0.8324, 0.25, 0.3816]], "relaxed_in": "r²SCAN", "starting_structure": "a calculated one from the Alexandria database"}, "values": {"mean_charges_e": {"Ag": 0.19, "Au": -0.33, "In": 0.78}, "charges_of_unlike_sites_e": {"Au1": -0.34, "Au2": -0.41, "Au3": -0.22}, "mean_basin_volumes_Å3": {"Ag": 16.1, "Au": 19.7, "In": 16.1}}, "ground_state": {"method": "r²SCAN", "program": "our DFT code", "energy_above_hull_meV_per_atom": 40, "magnetic_order": "none"}, "run_times": {"this_property": ["Our DFT code, r²SCAN single point with Bader charges (10 atoms, 490 k-points): 23 s on 16 vCPUs (Intel Xeon)."]}}